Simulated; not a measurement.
{"formula": "Ag2FeSiS4", "space_group": "Pc", "property": "band gap", "method": {"name": "HSE06, without phonons or spin–orbit coupling", "program": "dft", "known_error": "In our tests on 44 magnetic insulators of 3d metals, HSE06 missed the measured gap, mostly an edge of absorption, by 0.7 eV on average, and was usually too wide."}, "notes": ["Whether the gap is direct is judged in the zone of the magnetic cell, which is twice as large as the crystal's primitive cell and folds its bands.", "HSE06 can open a false gap in a magnetic chalcogenide, pnictide or intermetallic compound of V, Cr, Fe, Co or Ni that is really a metal, or make a real gap far too wide: in one of our tests three times the measured one.", "Excitations within a partly filled d shell can absorb light far below this gap.", "The remaining notes are on the crystal's structure and ground state.", "r²SCAN can choose the wrong magnetic order, or give one to a crystal that really has none."], "structure": {"cell": {"a": 6.436, "b": 6.607, "c": 10.084, "beta": 129.01}, "sites": [["Ag", "2a", 0, 0.1489, 0], ["Ag", "2a", 0.2359, 0.3214, 0.7452], ["Fe", "2a", 0.7458, 0.3178, 0.2396], ["Si", "2a", 0.5008, 0.1857, 0.4935], ["S", "2a", 0.1523, 0.1983, 0.4767], ["S", "2a", 0.4116, 0.3171, 0.2694], ["S", "2a", 0.6124, 0.1237, 0.0062], ["S", "2a", 0.8211, 0.3405, 0.7203]], "relaxed_in": "r²SCAN", "starting_structure": "a calculated one from the Materials Project"}, "values": {"band_gap_eV": 2.81, "gap_type": "indirect", "least_direct_gap_eV": 2.9}, "ground_state": {"method": "r²SCAN", "program": "dft", "energy_above_hull_meV_per_atom": 6, "band_gap_eV": 0.8, "magnetic_order": "antiferromagnetic"}, "run_times": {"this_property": ["HSE06 single point with band energies (32 atoms, 12 k-points, bands at 4 k-points, spin-polarised): 9.1 min on 32 vCPUs (AMD EPYC)."]}}